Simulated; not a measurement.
{"formula": "C24H22Br6N4O2Pt", "space_group": "P-1", "property": "band gap", "method": {"name": "HSE06, without phonons or spin–orbit coupling, but for the values that name the coupling", "program": "dft", "known_error": ""}, "notes": ["If this gap lies between the filled and the empty d levels of Pt, excitations within that shell can absorb light far below it.", "HSE06's band edges were sought on its k-mesh, at points where the ground state's bands lie at or near their edges, and where its own levels pointed to a narrower gap. So a place that symmetry doesn't fix is usually taken from those bands, and is only rough.", "The change that spin–orbit coupling makes to the gap is from HSE06 made self-consistent with it.", "Coordinates of k are in the reciprocal axes of the conventional cell."], "values": {"band_gap_eV": 2.96, "gap_type": "indirect", "valence_top_at": "near k = (0.6, 0.35, 0.43)", "conduction_bottom_at": "Γ", "least_direct_gap_eV": 2.99, "least_direct_gap_at": "zone-boundary point k = (0.5, 0, 0.5)", "band_gap_with_spin_orbit_eV": 2.92, "least_direct_gap_with_spin_orbit_eV": 2.95}, "structure": {"cell": {"a": 8.198, "b": 9.36, "c": 9.523, "alpha": 82.74, "beta": 72.39, "gamma": 76.35}, "sites": [["N", "2i", 0.3271, 0.2801, 0.4159], ["N", "2i", 0.4506, 0.26, 0.6616], ["H", "2i", 0.091, 0.6597, 0.2813], ["H", "2i", 0.11, 0.7707, 0.4971], ["H", "2i", 0.1443, 0.4336, 0.1457], ["H", "2i", 0.1968, 0.7418, 0.7283], ["H", "2i", 0.2517, -0.0295, 0.5713], ["H", "2i", 0.2911, 0.195, 0.2415], ["H", "2i", 0.3562, 0.0757, 0.4623], ["H", "2i", 0.3338, 0.5854, 0.904], ["H", "2i", 0.4196, 0.865, 0.1964], ["H", "2i", 0.4999, 0.1724, 0.5921], ["H", "2i", 0.4983, 0.6632, 0.0252], ["Pt", "1a", 0, 0, 0], ["C", "2i", 0.1571, 0.5537, 0.3186], ["C", "2i", 0.1877, 0.43, 0.2431], ["C", "2i", 0.1775, 0.6649, 0.5337], ["C", "2i", 0.2112, 0.542, 0.4471], ["C", "2i", 0.2256, 0.6498, 0.6601], ["C", "2i", 0.2719, 0.2951, 0.2966], ["C", "2i", 0.2985, 0.4014, 0.4904], ["C", "2i", 0.3153, 0.511, 0.7068], ["C", "2i", 0.3553, 0.3887, 0.6204], ["C", "2i", 0.368, 0.4916, 0.8367], ["C", "2i", 0.4592, 0.3568, 0.8758], ["C", "2i", 0.502, 0.2416, 0.7835], ["O", "2i", 0.3367, 0.9748, 0.4754], ["Br", "2i", 0.0392, 0.259, 0.9643], ["Br", "2i", 0.0516, 0.9807, 0.2467], ["Br", "2i", 0.3196, 0.9169, 0.8849]], "relaxed_in": "r²SCAN+rVV10", "starting_structure": "a measured one from the Crystallography Open Database"}, "ground_state": {"method": "r²SCAN+rVV10", "program": "dft", "energy_above_hull_meV_per_atom": 202, "band_gap_eV": 2.14, "band_gap_with_spin_orbit_eV": 2.05, "magnetic_order": "none"}, "run_times": {"this_property": ["HSE06 single point with band energies, 2 runs (59 atoms): 24 s (8 k-points, bands at 2 k-points) and 31 s (18 k-points, bands at 7 k-points) on 32 vCPUs (Intel Xeon).", "HSE06+SOC single point with band energies (59 atoms, 8 k-points, bands at 2 k-points): 3.1 min on 32 vCPUs (Intel Xeon).", "Together these used 2.1 vCPU-hours."]}}